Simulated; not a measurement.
{"formula": "NaNO2", "space_group": "Imm2", "property": "the electronic and static permittivities, Born charges and optical vibrations at Γ", "method": {"name": "the dielectric response, starting from the crystal as relaxed in r²SCAN", "program": "our DFT code", "run_in": "r²SCAN", "as_run": ["Our DFT code calculated the response to a field and the vibrations at Γ by perturbation theory in r²SCAN, for the relaxed crystal."], "by_quantity": ["birefringence: r²SCAN, of the electrons alone, at long wavelengths; in size", "refractive index: r²SCAN, of the electrons alone, at long wavelengths"], "in_general": "Perturbation theory gives the electronic permittivity and, except in most magnets, the Born charges. Where it can't take the ground state's functional, another stands in. Harmonic vibrations give the ions' part. Against measurements, r²SCAN's electronic permittivity was typically 5% off (HSE06's 2%), at worst 31% high or 66% low, and the top frequency 3%. Across 120 crystals, r²SCAN's static permittivity was typically 4% off below 20, and 21% above. Our DFT code gives the electrons' response and force constants. A repeat uses VASP. Our own scripts take slopes where runs give only forces or Berry phases, impose symmetry and sum rules, find the modes, and apply Gonze and Lee's formulas."}, "notes": ["Our DFT code calculated the response to a field and the vibrations at Γ by perturbation theory in r²SCAN, for the relaxed crystal."], "values": {"electronic_permittivity": 2.19, "static_permittivity": 4.5, "refractive_index": 1.479, "birefringence": 0.289, "lowest_optical_vibration_at_Γ_in_cm⁻¹": 139, "highest_vibration_at_Γ_without_the_longitudinal_shift_in_cm⁻¹": 1367, "highest_vibration_at_Γ_with_the_longitudinal_shift_in_cm⁻¹": 1385}, "structure": {"cell": {"a": 3.488, "b": 5.389, "c": 5.514}, "sites": [["Na", "2a", 0, 0, 0], ["N", "2a", 0, 0, 0.4639], ["O", "4d", 0, 0.1959, 0.5875]], "relaxed_in": "r²SCAN", "starting_structure": "a measured one from the Crystallography Open Database"}, "notes_on_the_results": {"notes": ["Electronic permittivity ε∞, with the ions held: 1.82 along a, 2.68 along b and 2.07 along c, with a mean of 2.19. Well below the gap and above the vibrations, the mean gives a refractive index of 1.479, and the birefringence is 0.289.", "Born charges in e, as means over directions: Na +1.10, N +0.90 (principal values −0.11, +0.20 and +2.62), O −1.00 (principal values −2.05, −0.49 and −0.46). For a shift and a field along c they are +1.06, +0.20 and −0.63.", "Static permittivity, with the ions free and the cell held: 3.94 along a, 6.04 along b and 3.63 along c, with a mean of 4.54. Of the 2.35 that the ions add to the mean, 0.61 comes from the vibration at 167 cm⁻¹ (kinetic energy 61% Na and 30% N), 0.58 from that at 212 cm⁻¹ (52% O and 47% Na) and 0.51 from that at 215 cm⁻¹ (67% Na and 24% O). The polar vibrations' mean frequency, weighted by what each adds and taken over inverse squares, is 199 cm⁻¹.", "Optical vibrations at Γ, without the longitudinal shift, in cm⁻¹: 139, 167*, 168*, 212*, 215*, 251*, 842*, 1247*, 1367*. Those marked * are infrared-active. The lowest one's kinetic energy is 100% O, and the highest one's 53% N and 47% O. With the field that a long polar wave brings, the highest frequency in any direction is 1385 cm⁻¹, and that vibration's kinetic energy is 60% N and 40% O."]}, "run_times": {"this_calculation": ["Our DFT code, r²SCAN DFPT Γ-point phonons, permittivity and Born charges with their ground state (4 atoms, 180 k-points): 58 s on 4 vCPUs (AMD EPYC)."]}}